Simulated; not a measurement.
{"formula": "Tl4HfTe4", "space_group": "R-3", "property": "band gap under pressure", "method": {"name": "r²SCAN+rVV10, from cells of slightly less and more volume with the shape and atoms relaxed, at 0 K", "program": "dft", "known_error": "In our tests of r²SCAN on nine mostly stiff crystals without moments, the gap's dE/d ln V was on average 1.0 eV from the measured one and its dE/dP 7 meV per GPa, though a soft crystal's error per GPa can be many times that."}, "notes": ["The slopes leave out spin–orbit coupling, which can change them.", "The remaining notes are on the crystal's structure and ground state.", "Without spin–orbit coupling, a narrow gap in r²SCAN+rVV10 of a compound of Sb, Te, Hg or Tl can be too wide as well as too narrow.", "With spin–orbit coupling a gap in r²SCAN+rVV10 is usually too narrow, so it needn't be nearer the real one than the gap without."], "caution": "The crystal's structure or ground state is in some doubt; see the notes after the results.", "values": {"gap_slope_with_pressure_meV_per_GPa": -85.0, "gap_slope_with_log_volume_eV": 2.34, "least_direct_gap_slope_with_log_volume_eV": null, "hydrostatic_bulk_modulus_GPa": 27.6}, "structure": {"cell": {"a": 14.659, "c": 14.183}, "sites": [["Tl", "18f", 0.051, 0.4403, 0.5778], ["Tl", "18f", 0.0631, 0.2585, 0.4249], ["Hf", "3a", 0, 0, 0], ["Hf", "6c", 0, 0, 0.2554], ["Te", "18f", 0.0348, 0.1731, 0.1235], ["Te", "18f", 0.0435, 0.1883, 0.6503]], "relaxed_in": "r²SCAN+rVV10", "starting_structure": "a calculated one from the Materials Project"}, "ground_state": {"method": "r²SCAN+rVV10", "program": "dft", "energy_above_hull_meV_per_atom": 0, "band_gap_eV": 0.58, "band_gap_with_spin_orbit_eV": 0.42, "magnetic_order": "none"}, "notes_on_the_results": {"notes": ["With 2% less and more volume (steps of 0.02 in ln V), and the shape and atoms relaxed, the pressure changes by +0.59 and −0.52 GPa, which is a bulk modulus of 27.6 GPa. Each 1% of volume changes a by 0.30% and c by 0.39%.", "The r²SCAN+rVV10 gap changes by −48 meV when squeezed and by +46 meV when stretched, so dE/d ln V is 2.34 eV and dE/dP is −85.0 meV per GPa.", "The least direct gap is given no slope, since the cell folds the bands of a smaller one.", "The remaining notes are on the crystal's structure and ground state.", "The ground state's band edges weren't searched for again with spin–orbit coupling, so its gap with that may be too wide."]}, "run_times": {"this_property": ["r²SCAN+rVV10 relaxation in a fixed cell, 5 runs (27 atoms, 54 k-points): from 20 s to 71 s (both of those: 3 steps) on 16 vCPUs, summing to 3.3 min.", "r²SCAN+rVV10 single point with band energies, 3 runs (27 atoms, 54 k-points, bands at 31 k-points): 25 to 41 s each on 16 vCPUs, summing to 93 s.", "Together these used 78 vCPU-minutes."]}}